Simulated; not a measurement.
{"formula": "Sc3MgO", "space_group": "Pmmm", "property": "Bader charges", "method": {"name": "r²SCAN, with Bader's analysis of the density", "program": "our DFT code", "known_error": "In our tests on over 100 crystals, our DFT code's and VASP's mean charges of an element differed by 0.01 e in the median, and by about 0.3 e at most, in perchlorates, where our DFT code's match a calculation with all the electrons."}, "notes": ["Sites are numbered by element in the order of the structure's list, and are given only where an element's atoms differ by 0.05 e or more.", "A Bader charge is not an oxidation state: in a salt it's usually smaller, and in an alloy it also counts how the atoms share the space.", "Our own script averages the atoms' charges, and gives any maximum of the density on a bond between two like atoms of a non-metal or metalloid to those atoms.", "Electrons between the atoms, as in an electride, count as an atom's unless the density has a maximum there."], "caution": "Some of these results are doubtful; see the notes after them.", "values": {"mean_charges_e": {"Sc": 0.8, "Mg": null, "O": -1.61}, "charges_of_unlike_sites_e": {"Sc1": 0.23, "Sc2": 1.08}, "mean_basin_volumes_Å3": {"Sc": 17.6, "Mg": 26.2, "O": 12.4}, "electrons_outside_the_atoms_per_formula_unit": null}, "structure": {"cell": {"a": 3.302, "b": 4.335, "c": 6.493}, "sites": [["Sc", "1a", 0, 0, 0], ["Sc", "2t", 0.5, 0.5, 0.2362], ["Mg", "1c", 0, 0, 0.5], ["O", "1e", 0, 0.5, 0]], "relaxed_in": "r²SCAN", "starting_structure": "a calculated one from the Alexandria database"}, "ground_state": {"method": "r²SCAN", "program": "our DFT code", "energy_above_hull_meV_per_atom": 44, "magnetic_order": "none"}, "notes_on_the_results": {"notes": ["The density has maxima away from the nuclei, whose 0.16 electrons per formula unit belong to no atom.", "Some are so faint that a small change of the density could remove them. Mg has −0.63 e with them and about −0.78 without, so its charge is not settled.", "The remaining notes are on the crystal's structure and ground state.", "The crystal lies 44 meV per atom above another structure of this formula, one from OQMD in space group Pm-3m."]}, "run_times": {"this_property": ["Our DFT code, r²SCAN single point with Bader charges (5 atoms, 972 k-points): 18 s on 4 vCPUs (AMD EPYC)."]}}